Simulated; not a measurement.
{"formula": "Sr2HfZrAs4", "space_group": "P2/m", "property": "electric field gradients and quadrupole couplings", "method": {"name": "r²SCAN", "program": "dft", "known_error": "In our tests on 74 crystals, 83 quadrupole couplings of various elements lay typically 10% from the measured ones, and within 25% four times in five, though small ones can be far off."}, "notes": ["The gradients are for atoms at rest. Vzz is the tensor's principal value of largest size. A coupling is the size of eQVzz/h, for the isotope's tabulated quadrupole moment Q (Stone, IAEA, INDC(NDS)-0833, 2021). A site's number counts its element's sites in the structure's order.", "Spin–orbit coupling is left out, which can move the gradients at and beside Hf. In our tests it moved some heavy elements' by next to nothing, and Bi's in Bi₂Se₃ by over half."], "caution": "Some of these results are doubtful; see the notes after them.", "structure": {"cell": {"a": 6.98, "b": 4.029, "c": 7.429, "beta": 108.24}, "sites": [["Sr", "1a", 0, 0, 0], ["Sr", "1e", 0.5, 0.5, 0], ["Hf", "1f", 0, 0.5, 0.5], ["Zr", "1g", 0.5, 0, 0.5], ["As", "2m", 0.2351, 0, 0.7111], ["As", "2n", 0.2606, 0.5, 0.2878]], "relaxed_in": "r²SCAN", "starting_structure": "a calculated one from the Alexandria database"}, "values": {"sites": {"Sr1": {"Vzz_1e21_V_per_m2": -1.57, "asymmetry": 0.0, "isotope": "87Sr", "quadrupole_coupling_size_MHz": 11.6, "highest_NQR_line_MHz": 1.93}, "Sr2": {"Vzz_1e21_V_per_m2": -1.58, "asymmetry": 0.0, "isotope": "87Sr", "quadrupole_coupling_size_MHz": 11.7, "highest_NQR_line_MHz": 1.95}, "Hf": {"Vzz_1e21_V_per_m2": -4.11, "asymmetry": 0.13, "isotope": "177Hf", "quadrupole_coupling_size_MHz": 335, "highest_NQR_line_MHz": 71.7}, "Zr": {"Vzz_1e21_V_per_m2": -1.79, "asymmetry": 0.11, "isotope": "91Zr", "quadrupole_coupling_size_MHz": 7.6, "highest_NQR_line_MHz": 2.27}, "As1": {"Vzz_1e21_V_per_m2": -1.59, "asymmetry": 0.12, "Vzz_axis": "at 58° to its shortest bond (to Hf)", "isotope": "75As", "quadrupole_coupling_size_MHz": 12.0, "highest_NQR_line_MHz": 6.01}, "As2": {"Vzz_1e21_V_per_m2": -1.56, "asymmetry": 0.04, "Vzz_axis": "at 58° to its shortest bond (to Hf)", "isotope": "75As", "quadrupole_coupling_size_MHz": 11.8, "highest_NQR_line_MHz": 5.88}}}, "ground_state": {"method": "r²SCAN", "program": "dft", "energy_above_hull_meV_per_atom": 0, "magnetic_order": "none"}, "notes_on_the_results": {"notes": ["By Löwdin's projections, As1's p orbital along the axis of Vzz holds 1.34 electrons, and the two across it 1.32 each on average; As2's p orbital along the axis of Vzz holds 1.34 electrons, and the two across it 1.32 each on average. These counts move charge from anions to cations, so they compare only between sites with like neighbours, and to about 0.03 electron. In our tests an imbalance of under 0.2 electron followed the gradient poorly.", "At Sr1, Sr2, Hf and Zr, a coarser mesh of k-points may change the gradient by up to a quarter, or by 0.04 × 10²¹ V/m² where it is small."]}, "run_times": {"this_property": ["r²SCAN single point with electric field gradients, 2 runs (8 atoms): 27 s (972 k-points) and 46 s (1,920 k-points) on 16 vCPUs (AMD EPYC).", "r²SCAN single point (8 atoms, 420 k-points): 18 s on 16 vCPUs (AMD EPYC).", "Together these used 24 vCPU-minutes."]}}